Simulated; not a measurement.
{"material": "amorphous Ta₅₄Nb₂₇Ge₁₉ oxide", "family": "optical oxide films and glasses", "design": {"base": "Ta", "second": "Nb", "second_percent": 27, "third": "Ge", "third_percent": 19, "fourth": null, "fourth_percent": 0}, "nominal_atomic_percent": {"Ge": 5.58, "Nb": 7.93, "O": 70.63, "Ta": 15.86}, "method": "One cell of this glass, which learned potentials quenched from the melt and DFT then relaxed. One cell's values scatter about the glass's. Springs kept the hot anions from pairing. So fast a quench leaves more disorder than a real glass has, and the composition may really crystallise or unmix. VASP then calculated the cells in r²SCAN+rVV10 at one k-point, without spin. A cell counts as relaxed if no force is over 0.15 eV/Å. A learned potential proposes how the ions follow a strain or a field, and directions in which it slides are pinned. That can leave one cell's modulus a fifth too high. The moduli are Voigt's averages, an upper bound. Neighbours are counted within 1.32 times the cation's usual distance to its three nearest anions, and their means are over the cations. The mean bond length averages each kind of bond's median. The formation energy is from the elements' crystals and molecules, whose runs had their own cutoff and k-meshes, with no correction. The electrons' responses are plain r²SCAN's. The spectrum is of independent electrons on a finer mesh, with the empty bands raised by HSE06's shift. Tauc's line is fitted where α is 30,000 to 200,000 per cm, and no gap is given where it ends well below the cells' lowest transitions. The index is at 633 nm, from ε∞ in a finite field, with that spectrum's dispersion.", "check_against_measurements": {"summary": "Against measurements on dense films and bulk glasses of oxides and oxynitrides, this method's mean error, and its root-mean-square error in a change, were: density 1% low and 5% (45 cases); Young's modulus 18% low and 21% (29 cases); index 1% high and 3% (34 cases); dielectric constant κ 3% low and 37% (76 cases); Tauc gap 13% low and 23% (31 cases, and 1 with no value). Over amorphous materials of all sorts, they were 1% high and 2% for 50 bond lengths, and 1% high and 13% for 53 coordination numbers. No formation energy or thermal conductivity was compared.", "properties": {"density": {"bar": "met", "least_change_taken_as_resolved": "12%"}, "Young's modulus": {"bar": "missed, with an error in a change of 21% (23% among films), against a bar of 11% and 64% for predicting no change", "least_change_taken_as_resolved": "26%"}, "refractive index": {"bar": "missed, with an error in a change of 4.1% among films, against a bar of 3.5% and 19% for predicting no change", "least_change_taken_as_resolved": "7%"}, "dielectric constant κ": {"bar": "missed, with an error in a change of 37% (45% among films), against a bar of 15% and 90% for predicting no change", "least_change_taken_as_resolved": "57%"}, "Tauc gap": {"bar": "missed, with an error in a change of 23%, against a bar of 9% and 39% for predicting no change", "least_change_taken_as_resolved": "26%"}, "mean bond length": {"bar": "missed, with an error in a change of 2.7% among films, against a bar of 2% and 22% for predicting no change", "least_change_taken_as_resolved": "4%"}, "mean coordination number": {"bar": "missed, with an error in a change of 13% (15% among films), against a bar of 10% and 69% for predicting no change", "least_change_taken_as_resolved": "17%"}}}, "atoms_in_the_cell": {"Ge": 5, "Nb": 8, "O": 70, "Ta": 16}, "density_g_per_cm3": 6.146, "youngs_modulus_gpa": 75.929, "mean_coordination": 5.31, "mean_bond_length_angstrom": 1.926, "formation_energy_ev_per_atom": -2.766, "static_dielectric_constant": 17.179, "refractive_index": 2.066, "tauc_gap_ev": 4.616, "bulk_modulus_gpa": 52.496, "shear_modulus_gpa": 30.156, "electronic_dielectric_constant": 4.09, "hse06_gap_between_levels_at_gamma_ev": 4.5, "failures": [], "structure_from_the_learned_potential": {"cubic_cell_side_angstrom": 11.168, "positions_angstrom": {"Ge": [[9.0, 4.742, 10.248], [7.483, 7.235, 9.094], [10.721, 8.142, 8.92], [9.122, 6.0, 5.614], [8.977, 2.271, 1.067]], "Nb": [[2.164, 2.436, 3.689], [3.83, 10.133, 7.416], [6.205, 1.613, 2.782], [11.028, 7.778, 1.165], [3.12, 11.03, 10.324], [4.255, 5.564, 8.645], [6.668, 10.625, 9.898], [10.224, 3.518, 3.985]], "O": [[9.906, 4.886, 6.704], [9.19, 7.794, 1.385], [10.112, 1.256, 8.106], [2.655, 9.776, 9.116], [1.26, 0.913, 9.834], [4.754, 11.061, 8.997], [4.716, 8.613, 7.27], [10.167, 9.744, 6.522], [10.346, 2.54, 5.512], [2.495, 10.541, 0.906], [8.041, 2.385, 6.721], [10.847, 9.816, 9.335], [9.824, 7.575, 5.386], [8.645, 3.909, 0.584], [2.734, 6.169, 0.577], [0.231, 5.963, 1.197], [8.542, 11.117, 9.882], [9.556, 2.367, 2.72], [10.192, 1.578, 0.07], [8.49, 9.203, 3.501], [2.452, 5.964, 9.132], [2.135, 9.916, 6.461], [7.864, 6.074, 10.343], [5.996, 9.846, 2.717], [4.841, 0.165, 6.321], [6.24, 3.405, 2.936], [3.46, 3.672, 8.319], [4.836, 10.257, 0.078], [4.609, 0.926, 2.074], [3.468, 1.195, 4.49], [3.599, 1.833, 10.22], [1.554, 7.575, 4.981], [10.985, 9.879, 1.269], [7.483, 6.069, 6.064], [1.271, 8.178, 2.411], [7.029, 11.017, 7.966], [5.517, 4.247, 9.567], [2.79, 1.327, 7.613], [6.412, 1.507, 10.179], [3.383, 3.368, 2.752], [7.573, 1.326, 1.521], [6.806, 8.782, 9.554], [1.694, 3.727, 10.518], [9.105, 7.624, 8.466], [9.281, 5.135, 4.07], [3.283, 5.931, 3.461], [4.311, 5.965, 6.83], [0.377, 7.601, 10.43], [4.639, 3.606, 5.177], [0.461, 3.22, 8.063], [7.075, 8.586, 5.989], [2.929, 9.889, 3.352], [5.756, 6.012, 4.392], [6.363, 7.504, 1.291], [4.413, 8.016, 4.853], [6.233, 6.584, 8.064], [7.469, 10.042, 0.534], [8.219, 11.104, 5.513], [5.498, 2.259, 7.375], [6.33, 1.259, 4.563], [0.748, 3.823, 3.418], [0.249, 9.872, 4.233], [2.141, 2.953, 5.543], [8.745, 3.63, 8.929], [1.183, 1.026, 2.816], [4.774, 6.729, 10.132], [0.587, 7.784, 7.593], [10.64, 5.24, 9.964], [3.949, 8.158, 1.915], [5.092, 5.124, 1.627]], "Ta": [[4.316, 10.173, 1.971], [4.584, 6.663, 0.814], [5.79, 7.067, 6.066], [7.534, 8.812, 1.839], [1.052, 10.294, 2.61], [6.91, 0.912, 6.456], [8.673, 9.287, 5.355], [10.315, 0.394, 9.702], [1.914, 2.555, 8.959], [0.632, 8.896, 6.012], [1.287, 5.546, 10.656], [4.798, 4.648, 3.571], [2.967, 7.726, 3.745], [3.798, 2.095, 6.095], [5.156, 2.467, 9.245], [9.734, 3.081, 7.386]]}}, "structure_relaxed_by_dft": {"cubic_cell_side_angstrom": 11.143, "positions_angstrom": {"Ge": [[8.95, 4.738, 10.241], [7.448, 7.23, 9.075], [10.69, 8.106, 8.889], [9.099, 5.99, 5.627], [8.953, 2.248, 1.056]], "Nb": [[2.135, 2.456, 3.686], [3.813, 10.12, 7.383], [6.226, 1.453, 2.741], [11.0, 7.753, 1.166], [3.092, 11.021, 10.28], [4.265, 5.584, 8.644], [6.655, 10.631, 9.883], [10.155, 3.5, 3.982]], "O": [[9.9, 4.889, 6.719], [9.16, 7.762, 1.406], [10.053, 1.239, 8.078], [2.619, 9.759, 9.072], [1.246, 0.899, 9.776], [4.715, 11.063, 8.968], [4.696, 8.594, 7.23], [10.187, 9.69, 6.568], [10.347, 2.535, 5.511], [2.471, 10.555, 0.908], [8.0, 2.442, 6.662], [10.746, 9.775, 9.35], [9.825, 7.557, 5.355], [8.618, 3.9, 0.609], [2.721, 6.124, 0.599], [0.22, 5.94, 1.203], [8.5, 0.031, 9.926], [9.472, 2.323, 2.737], [10.222, 1.617, 0.072], [8.451, 9.222, 3.532], [2.462, 5.964, 9.141], [2.14, 9.883, 6.405], [7.817, 6.08, 10.344], [6.023, 10.033, 2.665], [4.838, 0.17, 6.299], [6.267, 3.263, 2.906], [3.447, 3.677, 8.293], [4.821, 10.278, 0.065], [4.542, 0.988, 2.068], [3.409, 1.181, 4.472], [3.564, 1.838, 10.203], [1.6, 7.505, 4.945], [10.93, 9.855, 1.272], [7.472, 6.052, 6.137], [1.298, 8.172, 2.38], [7.008, 11.03, 7.97], [5.497, 4.268, 9.541], [2.793, 1.319, 7.595], [6.359, 1.523, 10.186], [3.371, 3.395, 2.766], [7.579, 1.223, 1.436], [6.78, 8.797, 9.462], [1.661, 3.706, 10.493], [9.078, 7.57, 8.42], [9.208, 5.118, 4.077], [3.449, 5.984, 3.285], [4.282, 5.944, 6.803], [0.388, 7.584, 10.409], [4.68, 3.556, 5.121], [0.443, 3.213, 8.039], [7.084, 8.56, 6.01], [2.918, 9.878, 3.361], [5.798, 5.934, 4.4], [6.318, 7.461, 1.489], [4.479, 8.003, 4.789], [6.166, 6.576, 8.074], [7.444, 9.919, 0.485], [8.278, 11.107, 5.563], [5.491, 2.262, 7.352], [6.321, 1.186, 4.551], [0.703, 3.821, 3.399], [0.222, 9.815, 4.23], [2.151, 2.99, 5.536], [8.694, 3.608, 8.93], [1.148, 1.029, 2.829], [4.778, 6.739, 10.183], [0.612, 7.744, 7.581], [10.592, 5.239, 9.939], [3.942, 8.213, 1.862], [5.172, 5.009, 1.541]], "Ta": [[4.29, 10.196, 1.949], [4.56, 6.603, 0.881], [5.769, 7.03, 6.051], [7.526, 8.782, 1.877], [1.037, 10.276, 2.604], [6.901, 0.927, 6.429], [8.677, 9.279, 5.39], [10.301, 0.408, 9.688], [1.909, 2.562, 8.924], [0.65, 8.832, 5.974], [1.27, 5.527, 10.637], [4.886, 4.576, 3.493], [2.999, 7.739, 3.698], [3.797, 2.095, 6.063], [5.127, 2.477, 9.214], [9.693, 3.079, 7.373]]}}, "run_times": ["melt and quench on the learned potential PET-MAD-S 1.6 (with VASP's single points, to correct its pressure), 6 runs (99 to 102 atoms): 5,287 to 7,242 s each on 4 vCPUs (AMD EPYC, Intel Xeon).", "r²SCAN+rVV10 relaxation in VASP, 6 runs (99 to 102 atoms): 1,260 to 2,923 s each on 16 vCPUs (AMD EPYC, Intel Xeon).", "r²SCAN response to a field in VASP, 4 runs (99 to 102 atoms): 1,700 to 4,323 s each on 16 vCPUs (AMD EPYC, Intel Xeon).", "r²SCAN+rVV10 force constants in VASP, 4 runs (99 to 102 atoms): 897 to 1,540 s each on 16 vCPUs (AMD EPYC, Intel Xeon).", "r²SCAN+rVV10 elastic constants in VASP, 6 runs (99 to 102 atoms): 1,774 to 3,411 s each on 16 vCPUs (AMD EPYC, Intel Xeon).", "HSE06 levels in VASP, 4 runs (99 to 102 atoms): 260 to 507 s each on 16 vCPUs (AMD EPYC, Intel Xeon).", "r²SCAN optical spectrum in VASP, 4 runs (99 to 102 atoms): 725 to 919 s each on 16 vCPUs (AMD EPYC, Intel Xeon)."]}